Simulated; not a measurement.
{"property": "capture of carriers at a defect's level", "host": "β-Ga₂O₃", "formula": "Ga2O3", "space_group": "C2/m", "defect": "N on a site of O next to Zr on a site of Ga", "symbol": "N_O–Zr_Ga", "level": "(+1/0)", "lies_on": "site 2 of Ga's 2 kinds (6 O at a mean 2.00 Å in the crystal) and site 2 of O's 3 kinds (4 Ga at a mean 2.01 Å in the crystal)", "method": "Every value is calculated by DFT, and not measured, in our plane-wave PAW DFT code. Each is under its method's name: the screened hybrid HSE06; DD-r²SCAN, which is r²SCAN with a share of 1/ε∞ = 0.265 of unscreened exact exchange; the middle-range hybrid HISS; or plain r²SCAN, whose gap is too narrow. The cell has 170 sites, on r²SCAN's lattice, with one mean-value k-point and smooth cutoffs centred on 510 eV (HSE06 and HISS) and 540 eV (DD-r²SCAN and r²SCAN). Each charge's start came from a search of many sites, shapes and spins in r²SCAN and HSE06, on an earlier build. HSE06 relaxed those starts. To find two states that a downhill path joins, one charge's structure is then given the other charge and relaxed. Each method relaxed both states at those spins, and followed each along the line through the minima, with closed shells kept unpolarised. Lower electronic states were searched for at both minima's structures, and not at the other points. The points take a looser SCF tolerance than the default, which moved a test's energy by under 0.2 meV. Where the carrier leaves its orbital on the defect, the difference of the two curves is extended as a straight line. Levels have Kumagai and Oba's correction (Phys. Rev. B 89, 195205), and count from that method's own band edges. The ions beyond the cell are added, as a second vibration that a point charge displaces, to the relaxation energies, Huang–Rhys factors, light, barriers and cross-sections. Cross-sections follow Alkauskas, Yan and Van de Walle (Phys. Rev. B 90, 075202), on each method's anharmonic curves. All take HSE06's electron–phonon coupling with the bands within 26 meV of the edge, uncorrected for the cell's charge, and a point charge's Sommerfeld factor at HSE06's harmonic mean mass. That analysis is by our own code. There is no spin–orbit coupling, dispersion term, vibrational entropy or narrowing of the gap by vibrations.", "lab_check": {"result": "This kind missed most of the marks that were set before it was compared with measurements. Only its levels passed. The figures are HSE06's, mostly for Si, Ge and GaN, and no gate oxide or silicon nitride was checked.", "levels": "Passed in HSE06 and DD-r²SCAN, and missed in the other two. 55 of 57 were found, and missed by 0.13 eV on average (10% of the gap), and by up to 0.67. DD-r²SCAN's missed by 0.13, HISS's by 0.18 and r²SCAN's by 0.28. Differences within a host missed by 0.14 eV, which is 90% of their mean size, though those over 0.2 eV had the right sign in 93% of pairs. The only three in oxides (Ga₂O₃ and ZnO) were all about 0.4 eV too shallow (34 to 71% of their depth). HSE06's gaps of GaN and AlN are 8% too narrow, and the other hybrids' 5 to 16% too wide. Oxides' gaps may be further off.", "relaxation_energies": "Missed. 20 were too large by 0.17 eV on average (53% of the measured mean), as an offset and not a factor, and the other hybrids' were larger still. In GaN about 0.07 eV of that comes from how the measured ones are defined. Changes within a host were good to 28%, and those over 0.1 eV had the right sign in 96% of pairs. Ten phonon energies were 37% too low, largely as they leave out the ions beyond the cell.", "light": "Missed. All 16 energies were too low, by 0.45 eV on average (17%; DD-r²SCAN's missed by 12% and HISS's by 11%) and by up to 1.3 in ZnO, though changes over 0.2 eV within a host all had the right sign. Ten widths in GaN were within 11% on average, but their order was unreliable.", "cross_sections": "Missed badly. 30 of 44 got a value. The 16 that release under three times their relaxation energy were off by a median factor of 10, and by up to 10⁵. The other 14 were off by a median factor of about 6,000, and by up to 10¹⁰ or more, nearly all too low, as were all 7 at attractive centres.", "barriers": "Missed. The cross-sections' own had a value for only 11, which missed by 0.02 eV on average, or as much as their size. Of the 16 classical barriers on the curves, 8 were under 0.1 eV, and the rest were 0.12 to 2.3 eV. So a high barrier or a small cross-section here doesn't show that the real capture is slow."}, "known_error": "A random sample, of 69 levels of 25 defects, was repeated in HSE06 in a cell about twice as large, at one k-point. In gaps over 2 eV the levels moved by 0.3% of the gap on average, the relaxation energies by 1.5% of their mean and the barriers by 5% of theirs. In narrower gaps those were 1.3%, 7% and 27%, the last mostly in a few cases. Cross-sections typically moved under twofold, but at worst by over 10⁵ (in Ge). By the later, fuller set of those repeats, about one in nine distances between the minima, and one in seven Huang–Rhys factors, moved by 10% or more. Searching 26 crossings in all coordinates changed their barriers by about 20% of their mean, and lowered 5 by over 0.1 eV. In a small cell, VASP's HSE06 repeated 172 sums of the two relaxation energies to 0.3% of their mean in the wider gaps, and to 0.5% in the narrower. In one more it ended in another electronic state, and was 55% higher. A barrier that rests on an extended curve is rough. Searching 61 defects again, with three times the random moves, found a lower state at 7 of their 183 stable charges (4%).", "definitions": "Q is the mass-weighted distance along the straight line from the higher charge's minimum (x = 0) to the lower's (x = 1). A charge's relaxation energy is its energy at the other's structure above its own minimum. Its phonon energy is from the cell's curvature along Q about that minimum, and its Huang–Rhys factor counts the phonons in its relaxation. A barrier on the curves is the least classical energy at which the two states meet, with the carrier at its band's edge. Tunnelling or a crossing off the line can make a real activation energy far lower, and a repulsive centre's field adds to it. Marcus's is (released − λ)²/4λ, for the mean relaxation energy λ, where the two are within twofold. A capture is inverted if it releases more than the final charge's relaxation energy. Light's energies are vertical ones, between the level and that band's edge. They're given where they lie in the gap and both charges keep the carrier on the defect, and don't show that it glows. A width is at half height, for a Gaussian. It takes one vibration along the line for all those in the cell, and so is narrower than they would give wherever soft and stiff ones both take part. A cross-section is for direct capture by many phonons alone, into one final structure, and is the coefficient over √(3kT/m), with the density-of-states mass. It leaves out capture through excited or hydrogen-like states, other vibrations, Auger capture and light, so a real one can be far larger. The carrier is taken to be in its band, though many oxides trap holes by themselves. A host's atom between the sites, with an empty site beside it, has sometimes just swung aside by about 1 Å, with its bonds whole. A small v is a vacancy.", "notes_with_values_in_HSE06_unless_they_name_another_method": ["In this host HSE06 traps a hole with no defect, about 0.24 eV from its band's edge. So a defect binds one only by as much as its level is deeper than that.", "Some of these results are doubtful; see the notes after them."], "band_gap_eV": {"HSE06": 4.21, "DD-r²SCAN": 5.54, "HISS": 5.39, "r²SCAN": 3.02}, "level_above_valence_band_eV": {"HSE06": 1.19, "DD-r²SCAN": 2.0, "HISS": 1.89, "r²SCAN": 0.43}, "distance_between_the_minima_u½Å": {"HSE06": 3.18, "DD-r²SCAN": 3.36, "HISS": 3.49, "r²SCAN": 2.85}, "longest_move_of_an_atom_Å": {"HSE06": 0.23, "DD-r²SCAN": 0.24, "HISS": 0.26, "r²SCAN": 0.19}, "part_of_each_relaxation_energy_from_ions_beyond_the_cell_eV": 0.3, "states": [{"charge": 1, "net_spin_μB": 1, "structure_in_HSE06": "One N lies on a 4-fold site of O, with 3 Ga at 1.89 to 2.42 Å and 1 Zr at 2.22 Å. One Zr lies on a 6-fold site of Ga, with 5 O at 2.01 to 2.20 Å and 1 N at 2.22 Å. Those two atoms are 2.22 Å apart.", "relaxation_is_a_rough_one_from_an_extended_curve_in": "r²SCAN", "relaxation_energy_eV": {"HSE06": 1.1, "DD-r²SCAN": 1.25, "HISS": 1.34, "r²SCAN": 0.85}, "phonon_energy_meV": {"HSE06": 27, "DD-r²SCAN": 28, "HISS": 28, "r²SCAN": 26}, "Huang_Rhys_factor": {"HSE06": 33.0, "DD-r²SCAN": 38.0, "HISS": 41.0, "r²SCAN": 25.0}}, {"charge": 0, "net_spin_μB": 0, "structure_in_HSE06": "One N lies on a 4-fold site of O, with 3 Ga at 1.86 to 2.00 Å and 1 Zr at 2.11 Å. One Zr lies on a 6-fold site of Ga, with 5 O at 2.01 to 2.22 Å and 1 N at 2.11 Å. Those two atoms are 2.11 Å apart.", "relaxation_energy_eV": {"HSE06": 1.5, "DD-r²SCAN": 1.63, "HISS": 1.71, "r²SCAN": 1.28}, "phonon_energy_meV": {"HSE06": 36, "DD-r²SCAN": 37, "HISS": 37, "r²SCAN": 36}, "Huang_Rhys_factor": {"HSE06": 37.0, "DD-r²SCAN": 40.0, "HISS": 42.0, "r²SCAN": 31.0}}], "electron_capture": {"reaction": "N_O–Zr_Ga(+1) + e⁻ → N_O–Zr_Ga(0)", "centre": "attractive", "energy_released_eV": {"HSE06": 3.02, "DD-r²SCAN": 3.54, "HISS": 3.5, "r²SCAN": 2.59}, "Marcus's_barrier_eV": {"HSE06": 0.57, "DD-r²SCAN": 0.76, "HISS": 0.64, "r²SCAN": 0.55}, "emitted_light_eV": {"HSE06": 1.52, "DD-r²SCAN": 1.91, "HISS": 1.8, "r²SCAN": 1.31}, "its_width_at_0_K_eV": {"HSE06": 0.57, "DD-r²SCAN": 0.58, "HISS": 0.59, "r²SCAN": 0.56}, "absorbed_light_that_frees_the_carrier_eV": {"HSE06": 4.12, "DD-r²SCAN": 4.79, "HISS": 4.85}, "doubts_on_the_cross_section": "An attractive centre often captures much faster through its hydrogen-like states.", "direct_multiphonon_cross_section_at_300_K_cm²": {"HSE06": 1e-20, "DD-r²SCAN": 5.4e-23, "HISS": 2.8e-22, "r²SCAN": 8.7e-20}, "its_range_among_the_hybrids_in_decades": 2.3, "in_HSE06": {"coupling_eV_per_u½Å": 0.0017, "coupling_taken_at": "N_O–Zr_Ga(0)", "Sommerfeld_factor_at_300_K": 7.7, "coefficient_at_300_K_cm³_per_s": 2.3e-13, "cross_section_cm²": {"150 K": 1.2e-21, "450 K": 6.3e-20}, "its_activation_energy_near_300_K_eV": 0.11}}, "hole_capture": {"reaction": "N_O–Zr_Ga(0) + h⁺ → N_O–Zr_Ga(+1)", "centre": "neutral", "energy_released_eV": {"HSE06": 1.19, "DD-r²SCAN": 2.0, "HISS": 1.89, "r²SCAN": 0.43}, "barrier_rests_on_an_extended_curve_in": "HSE06 and r²SCAN", "barrier_on_the_curves_eV": {"HSE06": 0.0, "r²SCAN": 0.07}, "Marcus's_barrier_eV": {"HSE06": 0.0, "DD-r²SCAN": 0.05, "HISS": 0.02, "r²SCAN": 0.1}, "emitted_light_eV": {"HSE06": 0.09, "DD-r²SCAN": 0.75, "HISS": 0.55}, "its_width_at_0_K_eV": {"DD-r²SCAN": 0.48}, "absorbed_light_that_frees_the_carrier_eV": {"HSE06": 2.69, "DD-r²SCAN": 3.64, "HISS": 3.59, "r²SCAN": 1.71}, "direct_multiphonon_cross_section_at_300_K_cm²": {"HSE06": 4e-15, "DD-r²SCAN": 5.5e-17, "HISS": 4.7e-16, "r²SCAN": 3.2e-16}, "its_range_among_the_hybrids_in_decades": 1.9, "in_HSE06": {"coupling_eV_per_u½Å": 0.0091, "coupling_taken_at": "N_O–Zr_Ga(+1)", "Sommerfeld_factor_at_300_K": 1.0, "coefficient_at_300_K_cm³_per_s": 2.4e-08, "cross_section_cm²": {"150 K": 5.9e-15, "450 K": 3e-15}, "its_activation_energy_near_300_K_eV": -0.02}}, "agreement_between_methods": {"the_level_lies": {"in the gap's lower half": "HSE06, DD-r²SCAN, HISS and r²SCAN"}, "the_lower_barrier_on_the_curves_is": {"the hole's": "HSE06, DD-r²SCAN, HISS and r²SCAN"}, "the_electron's_capture_is": {"inverted": "HSE06, DD-r²SCAN, HISS and r²SCAN"}, "the_hole's_capture_is": {"inverted": "HSE06, DD-r²SCAN and HISS", "not inverted": "r²SCAN"}, "range_of_λ_among_the_hybrids_as_percent_of_its_mean": 16}, "atoms_in_HSE06": {"orbital_that_takes_the_carrier": "By Löwdin's projections at x = 0.5 and one k-point, which can make like atoms differ, it has 62% on N1 (mostly p) and 6% on Zr1 (mostly d), and 2% on the half of the atoms that is furthest from the defect.", "bonds_and_near_distances_that_change_most_Å_from_+1_to_0": ["Ga3–N1 2.419 → 1.999", "N1–Zr1 2.225 → 2.106", "O1–Ga3 1.953 → 2.057", "Ga3–O9 1.868 → 1.956", "O2–Zr1 2.017 → 2.094", "O8–Ga4 2.131 → 2.054"], "columns": "atom | place at x = 0, in Å from the defect's middle | move to x = 1, in Å | moments at x = 0 and 1, in μB | Bader charges likewise", "nearest_atoms": ["N1 | 0.07 0.72 -0.85 | 0.00 0.15 0.14 | 0.70 0.00 | -1.26 -1.71", "Zr1 | -0.07 -0.72 0.85 | 0.02 0.08 -0.09 | 0.03 0.00 | 2.72 2.70", "Ga1 | 1.51 0.80 -2.07 | -0.08 0.03 0.09 | 0.03 0.00 | 1.92 1.91", "Ga2 | -1.78 0.86 -1.48 | 0.06 0.00 0.02 | 0.02 0.00 | 2.00 1.99", "O1 | -0.40 0.94 1.94 | -0.04 -0.04 0.05 | 0.02 0.00 | -1.34 -1.35", "O2 | -0.40 -2.37 1.95 | 0.01 0.03 -0.03 | 0.00 0.00 | -1.34 -1.36", "O3 | 1.96 -0.72 1.06 | 0.02 0.01 0.03 | 0.00 0.00 | -1.35 -1.36", "O4 | -2.02 -0.77 0.06 | -0.02 -0.03 -0.01 | 0.01 0.00 | -1.37 -1.38", "O5 | 0.12 -2.25 -0.72 | 0.00 -0.04 -0.01 | 0.02 0.00 | -1.36 -1.37", "Ga3 | -0.09 2.49 0.79 | 0.06 -0.12 -0.18 | 0.04 0.00 | 2.02 2.00", "O6 | -1.91 2.35 0.05 | -0.06 0.06 -0.03 | 0.02 0.00 | -1.34 -1.35", "O7 | -1.48 2.39 -2.58 | 0.00 0.01 -0.01 | 0.00 0.00 | -1.34 -1.34", "O8 | 0.11 3.84 -0.69 | 0.00 0.07 -0.04 | 0.02 0.00 | -1.34 -1.35", "O9 | -0.40 3.95 1.91 | 0.04 -0.09 -0.08 | 0.00 0.00 | -1.34 -1.34", "Ga4 | -0.06 5.44 0.71 | 0.01 -0.05 -0.02 | 0.00 0.00 | 2.05 2.05"]}, "curves_in_HSE06": {"columns": "x | Q in u½Å | the cell's energy in eV above its own minimum, of N_O–Zr_Ga(+1) | of N_O–Zr_Ga(0). Brackets mark a point that the curve leaves out, as one charge's electrons are changing their state there or before it, and a dash one that wasn't obtained.", "points": ["-1.68 | -5.32 | 2.602 | (6.654)", "-1.24 | -3.93 | 1.404 | 4.935", "-0.82 | -2.60 | 0.606 | 3.450", "-0.41 | -1.29 | 0.146 | 2.201", "0.00 | 0.00 | 0.000 | 1.204", "0.25 | 0.79 | 0.054 | 0.717", "0.50 | 1.59 | 0.212 | 0.340", "0.75 | 2.38 | 0.463 | 0.091", "1.00 | 3.18 | 0.801 | 0.000", "1.32 | 4.18 | (1.373) | 0.180", "1.56 | 4.97 | – | 0.642", "1.80 | 5.71 | – | 1.451", "2.02 | 6.41 | – | 2.663"]}, "host_crystal": {"primitive_cell_Å": ["0.0000 3.0398 0.0000", "-1.3888 0.0000 5.6410", "6.1283 -1.5199 0.0022"], "supercell_matrix": [[-2, -2, -1], [-4, 1, 0], [1, -1, -2]], "nearest_image_Å": 12.6, "means_over_directions_in_r²SCAN": {"optical_permittivity": 3.78, "static_permittivity": 11.0, "mean_longitudinal_optical_phonon_meV": 80}, "masses_of_one_band_and_valley_in_HSE06": {"electron": {"density_of_states": 0.27, "harmonic_mean": 0.27}, "hole": {"density_of_states": 3.7, "harmonic_mean": 3.6}}}, "notes_on_the_results": {"notes_with_values_in_HSE06_unless_they_name_another_method": ["This N_O–Zr_Ga(+1) lies 0.51 eV above the lowest that was found at that charge, which lies on site 2 of Ga's 2 kinds (6 O at a mean 2.00 Å in the crystal) and site 3 of O's 3 kinds (3 Ga at a mean 1.87 Å in the crystal). The level between the two charges' lowest states, which needs a change of site, is at 1.69 eV from the valence band's edge.", "In the search for starts this pair at +1 lay above its separated parts at every Fermi level, so there it isn't bound, and would last only while they can't move."]}, "run_times": ["HSE06 relaxation and search for lower electronic states in our DFT code, 4 runs (170 atoms): 24 to 56 s each on one H100.", "HSE06 in our DFT code: both charges' relaxations, the points of both curves, and the searches for lower electronic states (170 atoms): 198 s on one H100.", "HSE06 relaxation of the perfect supercell, and band edges in the primitive cell, in our DFT code (170 atoms): 19 s on one H200.", "HSE06 electron–phonon couplings with the band edges in our DFT code (170 atoms): 186 s on one H100.", "DD-r²SCAN in our DFT code: both charges' relaxations, the points of both curves, and the searches for lower electronic states (170 atoms): 445 s on one H100.", "DD-r²SCAN relaxation of the perfect supercell, and band edges in the primitive cell, in our DFT code (170 atoms): 17 s on one H200.", "HISS in our DFT code: both charges' relaxations, the points of both curves, and the searches for lower electronic states (170 atoms): 295 s on one H100.", "HISS relaxation of the perfect supercell, and band edges in the primitive cell, in our DFT code (170 atoms): 51 s on one H200.", "r²SCAN in our DFT code: both charges' relaxations, the points of both curves, and the searches for lower electronic states (170 atoms): 795 s on 32 vCPUs (Intel Xeon 6975P-C).", "r²SCAN relaxation of the perfect supercell, and band edges in the primitive cell, in our DFT code (170 atoms): 20 s on 32 vCPUs (AMD EPYC)."]}